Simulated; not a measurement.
{"formula": "Mg5Te4Se", "space_group": "P3m1", "property": "Seebeck coefficient against doping and temperature", "of": {"carriers": "electrons"}, "method": {"name": "Boltzmann equation at a constant relaxation time, on r²SCAN's bands with spin–orbit coupling and without rVV10", "program": "The DFT code and BoltzTraP2 26.3.1", "known_error": "In our only tests with gaps over 1 eV in r²SCAN, on three oxides and TiCoSb, whose gaps reach 2.2 eV, it fell short of all 14 measured coefficients, typically by a third. Our checks add no k-points between the lines that a note describes, so a value can occasionally be off by several times what they show, above all where many bands cross near an edge, as in a supercell."}, "notes": ["Each mass is that of one parabolic band with as many electrons and the same conductivity or Seebeck coefficient.", "While one sign of carrier conducts, the coefficient depends on how the relaxation time changes with energy, and not on its length. The second set of values has scattering in proportion to the density of states, which in doped crystals missed measurements by more, nearly always falling short, and sometimes had the wrong sign.", "The highest power factor is sought among the dopings of 10¹⁷ to 10²¹ per cm³ that give the coefficient the carriers' own sign, and leave the Fermi level within 0.5 eV of the gap.", "Doping only moves the Fermi level in the static crystal's bands, which is crude at 10²¹ per cm³. Phonon drag and polarons are left out, and whether the crystal can be so doped or so heated isn't calculated.", "The remaining notes are on the crystal's structure and ground state.", "The gap in r²SCAN+rVV10 is typically 20 to 30% too narrow, by our tests.", "With spin–orbit coupling a gap in r²SCAN+rVV10 is usually too narrow, so it needn't be nearer the real one than the gap without."], "caution": "Some of these results are doubtful; see the notes after them.", "values": {"net_doping_per_cm3": [1e+18, 1e+19, 1e+20, 1e+21], "seebeck_coefficient_microvolt_per_K": {"300 K": [-343, -149, -22, null], "600 K": [-406, -209, -45, null], "900 K": [-442, -245, -71, null]}, "seebeck_coefficient_with_scattering_by_density_of_states_microvolt_per_K": {"300 K": [-332, -143, -16, null], "600 K": [-397, -201, -32, null], "900 K": [-431, -233, -46, null]}, "seebeck_coefficient_by_axis_microvolt_per_K": {"a": {"300 K": [-346, -151, -22, null], "600 K": [-407, -210, -45, null], "900 K": [-443, -246, -71, null]}, "c": {"300 K": [-255, -58, 30, null], "600 K": [-310, -109, -37, null], "900 K": [-347, -149, null, null]}}, "conductivity_over_relaxation_time_1e18_per_ohm_m_s": {"300 K": [0.072, 0.7, 5.8, null], "600 K": [0.068, 0.67, 5.7, null], "900 K": [0.065, 0.64, 5.6, null]}, "conductivity_over_relaxation_time_by_axis_1e18_per_ohm_m_s": {"a": {"300 K": [0.1, 1.0, 8.6, null], "600 K": [0.1, 0.99, 8.5, null], "900 K": [0.097, 0.96, 8.3, null]}, "c": {"300 K": [0.006, 0.034, 0.017, null], "600 K": [0.0028, 0.02, 0.022, null], "900 K": [0.0017, 0.014, 0.035, null]}}, "fermi_level_above_the_conduction_band_bottom_eV": {"300 K": [-0.04, 0.03, 0.31, null], "600 K": [-0.13, 0.0, 0.31, null], "900 K": [-0.24, -0.04, 0.3, null]}, "conductivity_mass_in_electron_masses": {"300 K": [0.39, 0.4, 0.49, null], "600 K": [0.41, 0.42, 0.5, null], "900 K": [0.43, 0.44, 0.51, null]}, "seebeck_mass_in_electron_masses": {"300 K": [0.31, 0.28, 0.16, null], "600 K": [0.25, 0.24, 0.16, null], "900 K": [0.22, 0.22, 0.17, null]}, "highest_power_factor_over_relaxation_time_1e10_W_per_m_K2_s": {"300 K": 1.6, "600 K": 3.0, "900 K": 4.4}, "doping_at_that_power_factor_per_cm3": {"300 K": 8e+18, "600 K": 2e+19, "900 K": 2e+19}, "seebeck_coefficient_at_that_power_factor_microvolt_per_K": {"300 K": -168, "600 K": -170, "900 K": -171}, "gap_of_these_bands_eV": 2.23}, "structure": {"cell": {"a": 4.49, "c": 36.491}, "sites": [["Mg", "1a", 0, 0, 0], ["Mg", "1a", 0, 0, 0.1911], ["Mg", "1a", 0, 0, 0.3821], ["Mg", "1a", 0, 0, 0.5881], ["Mg", "1a", 0, 0, 0.794], ["Mg", "1b", "1/3", "2/3", 0.0878], ["Mg", "1b", "1/3", "2/3", 0.2788], ["Mg", "1b", "1/3", "2/3", 0.4851], ["Mg", "1b", "1/3", "2/3", 0.691], ["Mg", "1b", "1/3", "2/3", 0.897], ["Te", "1a", 0, 0, 0.1145], ["Te", "1a", 0, 0, 0.3056], ["Te", "1a", 0, 0, 0.5115], ["Te", "1a", 0, 0, 0.7175], ["Te", "1a", 0, 0, 0.9234], ["Te", "1b", "1/3", "2/3", 0.4085], ["Te", "1b", "1/3", "2/3", 0.6145], ["Te", "1b", "1/3", "2/3", 0.8205], ["Se", "1b", "1/3", "2/3", 0.0175], ["Se", "1b", "1/3", "2/3", 0.2086]], "relaxed_in": "r²SCAN+rVV10", "starting_structure": "a calculated one from the Alexandria database"}, "ground_state": {"method": "r²SCAN+rVV10", "program": "dft", "energy_above_hull_meV_per_atom": 19, "magnetic_order": "none"}, "notes_on_the_results": {"notes": ["The bands have a gap of 2.23 eV, against a gap of 2.49 eV without spin–orbit coupling.", "The sums count the calculated bands' states within 1.2 eV of the band edges, with BoltzTraP2's limit on the Fermi function's argument (fd._FD_XMAX) set to 60. For the second set, our script finds the mean squared velocity at each energy in bins of 0.005 meV, on up to eight randomly shifted k-meshes.", "BoltzTraP2 interpolated the bands from 232 k-points that symmetry leaves distinct, and misses further points near the edges by about 1 meV. The crystal's lattice planes lie up to 36.5 Å apart, so each k-point near a band edge was put on a line of 16 across the zone, at right angles to those planes. As a check, the sums were repeated with lines of half as many, and with a Fourier series that is smoother from one line to the next, each time with other random shifts. That changes the given tables of Seebeck coefficients and conductivities by 4% or less, with a coefficient's size taken as at least 86 μV/K and at most 500. Any that it changes by over 5%, or doesn't give, is null, as is an axis's coefficient wherever its conductivity is. So is any mass or power factor that rests on one, or itself changes by over 10%, or whose best doping isn't settled.", "A Seebeck coefficient is also null where the Fermi level would lie over 0.5 eV beyond the gap, which wasn't calculated.", "The values without an axis are for grains of all orientations side by side. It can conduct under 5% as well along c as it does at best, so the coefficient there is of little use."]}, "run_times": {"this_property": ["r²SCAN single point, 2 runs (20 atoms): 13 s (25 k-points) and 37 s (81 k-points) on 4 vCPUs (AMD EPYC).", "r²SCAN single point with band energies (20 atoms, 25 k-points, bands at 26 k-points): 18 s on 16 vCPUs (AMD EPYC).", "r²SCAN single point with band energies (20 atoms, 25 k-points, bands at 6 k-points): 23 s on 4 vCPUs (AMD EPYC).", "r²SCAN+SOC single point with band energies, 4 runs (20 atoms, 25 k-points): from 36 s (bands at 12 k-points) to 6.8 min (bands at 99 k-points) on 16 vCPUs, summing to 13 min.", "r²SCAN+SOC single point with band energies (20 atoms, 25 k-points, bands at 18 k-points): 4 s on one H100 GPU.", "BoltzTraP2, band interpolation and Boltzmann transport, 3 runs (20 atoms, 46 bands): from 48 s (120 irreducible k-points) to 3.5 min (232 irreducible k-points) on 4 vCPUs (AMD EPYC), summing to 7.2 min.", "Together these used 4.0 vCPU-hours and 4 s of an H100."]}}